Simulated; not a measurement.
{"formula": "ZnIn2Se4", "space_group": "R3m", "property": "effective masses", "method": {"name": "r²SCAN+rVV10 without spin–orbit coupling or phonons, as the bare bands' conductivity masses, averaged over each edge's carriers at 300 K", "program": "The DFT code and BoltzTraP2 26.3.1"}, "notes": ["A carrier's mass is the harmonic mean over directions.", "The distance to the next band is the least at one k-point, among the states within 0.1 eV of the edge.", "A density-of-states mass gives the effective density of states at 300 K, and can lie under the conductivity mass where a band isn't parabolic.", "Spin–orbit coupling on its heavy atoms can change the masses markedly.", "Spin–orbit coupling splits a degenerate valence top, and can make the holes' density-of-states mass lighter.", "Values are capped at 50 mₑ. A heavier mass is only rough, and the interpolation's noise can make it far too light.", "Coordinates of k are in the reciprocal axes of the conventional cell."], "caution": "Some of these results are doubtful; see the notes after them.", "values": {"electron_mass_mₑ": 0.11, "electron_masses_by_direction_mₑ": {"in the ab plane": 0.1, "along c": 0.11}, "electron_density_of_states_mass_mₑ": 0.095, "effective_density_of_conduction_states_at_300_K_per_cm3": 7.3e+17, "conduction_bottom_at": "Γ", "distance_to_the_next_conduction_band_eV": 1.35, "hole_mass_mₑ": 0.75, "hole_masses_by_direction_mₑ": {"in the ab plane": 0.5, "along c": "over 50"}, "hole_density_of_states_mass_mₑ": 2.2, "effective_density_of_valence_states_at_300_K_per_cm3": 8e+19, "valence_top_at": "zone-boundary point k = (0, 0, 1.5)", "distance_to_the_next_valence_band_eV": 0.0}, "structure": {"cell": {"a": 4.037, "c": 38.808}, "sites": [["Zn", "3a", 0, 0, 0], ["In", "3a", 0, 0, 0.2303], ["In", "3a", 0, 0, 0.4565], ["Se", "3a", 0, 0, 0.0929], ["Se", "3a", 0, 0, 0.3496], ["Se", "3a", 0, 0, 0.5226], ["Se", "3a", 0, 0, 0.9318]], "relaxed_in": "r²SCAN+rVV10", "starting_structure": "a calculated one from the Alexandria database"}, "ground_state": {"method": "r²SCAN+rVV10", "program": "dft", "energy_above_hull_meV_per_atom": 66, "magnetic_order": "none"}, "notes_on_the_results": {"notes": ["The valence band comes within 0.02 eV of its top at Γ too.", "Holes, whose edge lies at the zone-boundary point k = (0, 0, 1.5): 0.50 mₑ in the ab plane and 140 along c, with a harmonic mean of 0.75. Their band comes within 0.02 eV of that edge at Γ, where the gap counts as direct. Their density-of-states mass, with all bands and valleys, is 2.17 mₑ. Two bands meet at the edge, to within 5 meV.", "The gap of these bands, 0.32 eV, is well under HSE06's with spin–orbit coupling, 0.60, so a light band's mass is probably too light.", "The remaining notes are on the crystal's structure and ground state.", "The crystal lies 66 meV per atom above another structure of this formula, a measured one (COD 1537376) in space group I-4.", "In r²SCAN+rVV10, a gap as narrow as this crystal's is often half the real one, or less."], "on_the_method": {"known_error": "These bands' gap is far from HSE06's, which our tests don't cover, and a light band's mass can then be off by a factor of two or more."}}, "run_times": {"this_property": ["r²SCAN+rVV10 single point with band energies, 4 runs (7 atoms, 128 k-points): from 12 s (bands at 1 k-point) to 34 s (bands at 100 k-points) on 4 vCPUs (Intel Xeon), summing to 83 s.", "r²SCAN+rVV10 single point with band energies, 3 runs (7 atoms, 128 k-points): from 7 s (bands at 320 k-points) to 13 s (bands at 111 k-points) on 16 vCPUs, summing to 29 s.", "BoltzTraP2, band interpolation and Boltzmann transport (7 atoms, 3 bands, 280 irreducible k-points): 24 s on 4 vCPUs (Intel Xeon).", "Together these used 15 vCPU-minutes."]}}